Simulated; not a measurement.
{"formula": "CoNi3Cu", "space_group": "R3m", "property": "relaxed structure and formation energy", "method": {"name": "r²SCAN", "program": "dft", "known_error": "On magnetic metals in our tests, it missed measured formation enthalpies by 0.08 eV per atom and volumes by 2% on average. Its competing phases and elements may have used any of our builds. Put on one zero, their energies agreed within 0.13 meV per atom in nine of ten, but about one magnetic run in fifty ended in another state."}, "notes": ["A learned potential took the relaxation's first steps, and DFT finished it. No distortion of lower symmetry was looked for, except any that an order of spins or orbitals brings, so the crystal may be unstable against one.", "The hull is built from a list of measured and predicted phases of these elements, in the same method. Most of those were relaxed by a learned potential and then loosely by DFT, which in a few left the potential's cell as it was.", "In our tests the cohesive energies of 22 transition metals missed by 0.4 eV per atom on average, and a compound carries its elements' errors in proportion.", "The states at the Fermi level are averaged over about 0.1 eV.", "A label such as Ni1 counts that element's sites, in the structure's order.", "The formation energy is relative to ferromagnetic fcc Co (lower in r²SCAN than its usual form), ferromagnetic fcc Ni and fcc Cu.", "Our list of phases has no other structure of this formula, so none was compared.", "r²SCAN puts the magnetic metals Cr, Fe and Co too low in energy beside many of their compounds, so one that has been made can seem unstable, most of all where that element is among its competing phases. In our tests, the formation energies of CoSb, Co₂P, Zr₂Co, HfCo₂, FeGe, FeSi and Cr₃Si lay about 0.1 to 0.2 eV per atom above measured ones, but those of Pt's alloys with Cr or Fe (CrPt₃, FePt, FePt₃ and Fe₃Pt) lay about as far below.", "r²SCAN can give a metal moments that are too large, or that the real one lacks, and can choose the wrong order."], "caution": "Some of these results are doubtful; see the notes after them.", "values": {"formation_energy_eV_per_atom": 0.021, "energy_above_hull_meV_per_atom": 32, "cohesive_energy_eV_per_atom": 4.49, "band_gap_eV": 0.0, "states_at_fermi_level_per_eV_per_atom": 0.89, "unenhanced_sommerfeld_coefficient_mJ_per_K2_per_mol_of_atoms": 2.1, "density_g_per_cm3": 9.28, "volume_Å3_per_atom": 10.69, "magnetic_order": "ferromagnetic", "kind_of_order_is_decided_in_this_method": false, "net_moment_μB_per_formula_unit": 3.84, "dimensions_of_bonding": 3, "is_polar": true, "nearest_neighbours_Å": {"Co–Ni": 2.46, "Cu–Cu": 2.46, "Ni–Ni": 2.46}, "neighbours": {"Co": "6 Ni at 2.46 Å and 6 Co at 2.46 Å [cuboctahedron]", "Ni1": "9 Ni (6 at 2.46 and 3 at 2.47 Å) and 3 Cu at 2.50 Å [cuboctahedron]", "Ni2": "3 Co at 2.46 Å, 6 Ni at 2.46 Å and 3 Cu at 2.52 Å [cuboctahedron]", "Ni3": "3 Co at 2.46 Å and 9 Ni (6 at 2.46 and 3 at 2.47 Å) [cuboctahedron]", "Cu": "6 Cu at 2.46 Å and 6 Ni (3 at 2.50 and 3 at 2.52 Å) [cuboctahedron]"}, "lowest_mixture_of_other_formulas": [{"formula": "CoNi8", "space_group": "I4/mmm", "share_of_atoms": 0.514, "formation_energy_eV_per_atom": -0.007, "structure_is_from": "Alexandria"}, {"formula": "CoNi", "space_group": "Pmma", "share_of_atoms": 0.286, "formation_energy_eV_per_atom": -0.024, "structure_is_from": "our own calculations"}, {"formula": "Cu", "share_of_atoms": 0.2}], "energy_above_that_mixture_meV_per_atom": 32}, "structure": {"cell": {"a": 2.465, "c": 30.481}, "sites": [["Co", "3a", 0, 0, 0], ["Ni", "3a", 0, 0, 0.2014], ["Ni", "3a", 0, 0, 0.3992], ["Ni", "3a", 0, 0, 0.6008], ["Cu", "3a", 0, 0, 0.8007]], "relaxed_in": "r²SCAN", "before_relaxation": {"source": "a calculated one from the Alexandria database", "space_group": "R3m", "cell": {"a": 2.497, "c": 30.743}, "sites": [["Co", "3a", 0, 0, 0], ["Ni", "3a", 0, 0, 0.2017], ["Ni", "3a", 0, 0, 0.3989], ["Ni", "3a", 0, 0, 0.6013], ["Cu", "3a", 0, 0, 0.8006]]}}, "notes_on_the_results": {"notes": ["The relaxed crystal is itself among the listed phases, one from Alexandria.", "The magnetic order is undecided, since the lowest states are too close to rank with confidence."]}, "run_times": {"relaxation_and_ground_state": ["The learned potential PET-OMat, first guess at the structure, which DFT may not use (5 atoms): 11 s on 4 vCPUs (AMD EPYC).", "r²SCAN single point, 9 runs: from 11 s (5 atoms, 196 k-points, spin-polarised) to 42 s (10 atoms, 512 k-points, spin-polarised, light settings) on 4 vCPUs (AMD EPYC), summing to 3.6 min.", "r²SCAN single point, 5 runs (spin-polarised): from 15 s (10 atoms, 800 k-points) to 2.6 min (20 atoms, 400 k-points, light settings) on 16 vCPUs (AMD EPYC), summing to 6.8 min.", "r²SCAN relaxation (5 atoms, 675 k-points, spin-polarised, 6 steps): 25 s on 4 vCPUs (AMD EPYC).", "r²SCAN relaxation, 3 runs (spin-polarised): from 23 s (10 atoms, 800 k-points, 5 steps) to 66 s (20 atoms, 225 k-points, 6 steps) on 16 vCPUs (AMD EPYC), summing to 2.1 min.", "r²SCAN single point, 6 runs (spin-polarised, light settings): from 49 s (10 atoms, 512 k-points) to 3.5 min (20 atoms, 256 k-points) on 16 vCPUs (AMD EPYC), summing to 9.2 min.", "r²SCAN single point with band energies (5 atoms, 1,600 k-points, bands at 525 k-points, spin-polarised): 25 s on 16 vCPUs (AMD EPYC).", "Together these used 5.2 vCPU-hours."]}}